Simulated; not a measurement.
{"formula": "Tl2S", "space_group": "P31m", "property": "relaxed structure and formation energy", "method": {"name": "r²SCAN+rVV10", "program": "our DFT code", "known_error": "On layered crystals in our tests, it missed measured formation enthalpies by 0.08 eV per atom and volumes by 1.9% on average. Its competing phases and elements may have used any of our builds. Put on one zero, their energies agreed within 0.13 meV per atom in nine of ten, but about one magnetic run in fifty ended in another state."}, "notes": ["The values with spin–orbit coupling rest on a further run, with no atom moved. All the others leave it out. In our tests on six compounds, our DFT code and VASP differed by 0.01 eV per atom on average in the coupling's effect on the formation energy.", "The hull is built from a list of measured and predicted phases of these elements, in the same method. Most of those were relaxed by a learned potential and then loosely by DFT, which in a few left the potential's cell as it was.", "Without spin–orbit coupling, which lowers free atoms of Tl, Pb, Bi and Po, the cohesive energy is too high.", "A label such as Tl1 counts that element's sites, in the structure's order.", "The formation energy is relative to hcp Tl and orthorhombic S₈.", "Without spin–orbit coupling, a narrow gap in r²SCAN+rVV10 of a compound of Sb, Te, Hg or Tl can be too wide as well as too narrow.", "With spin–orbit coupling a gap in r²SCAN+rVV10 is usually too narrow, so it needn't be nearer the real one than the gap without."], "structure": {"cell": {"a": 7.032, "c": 6.082}, "sites": [["Tl", "3c", 0.2903, 0, 0], ["Tl", "3c", 0.6249, 0, 0.4521], ["S", "1a", 0, 0, 0.6264], ["S", "2b", "1/3", "2/3", 0.7713]], "relaxed_in": "r²SCAN+rVV10", "before_relaxation": {"source": "a calculated one from the Materials Project", "space_group": "R3", "cell": {"a": 12.615, "c": 19.109}, "sites": [["Tl", "9b", 0.0867, 0.2039, 0], ["Tl", "9b", 0.0908, 0.2114, 0.338], ["Tl", "9b", 0.0935, 0.2125, 0.6716], ["Tl", "9b", 0.1976, 0.7707, 0.4946], ["Tl", "9b", 0.2005, 0.7672, 0.1645], ["Tl", "9b", 0.2018, 0.7679, 0.831], ["S", "3a", 0, 0, 0.2393], ["S", "3a", 0, 0, 0.5725], ["S", "3a", 0, 0, 0.8942], ["S", "9b", 0.0004, 0.3326, 0.5739], ["S", "9b", 0.0001, 0.6651, 0.6079]]}}, "values": {"formation_energy_eV_per_atom": -0.418, "energy_above_hull_meV_per_atom": 0, "cohesive_energy_eV_per_atom": 3.01, "band_gap_eV": 1.16, "gap_is_direct": false, "least_direct_gap_eV": 1.37, "density_g_per_cm3": 8.43, "volume_Å3_per_atom": 28.94, "magnetic_order": "none", "formation_energy_with_spin_orbit_eV_per_atom": -0.349, "band_gap_with_spin_orbit_eV": 1.04, "least_direct_gap_with_spin_orbit_eV": 1.22, "dimensions_of_bonding": 2, "is_polar": true, "nearest_neighbours_Å": {"Tl–S": 2.84}, "neighbours": {"Tl1": "3 S (2 at 2.87 and 1 at 3.05 Å) and 5 Tl (2 at 3.54, 1 at 3.62 and 2 at 3.65 Å)", "Tl2": "3 S (1 at 2.84 and 2 at 2.94 Å) and 3 Tl (1 at 3.62 and 2 at 3.65 Å)", "S1": "6 Tl (3 at 2.84 and 3 at 3.05 Å) [STl₆ octahedron, angles 71 to 107°]", "S2": "6 Tl (3 at 2.87 and 3 at 2.94 Å) [STl₆ octahedron, angles 81 to 98°]"}, "lowest_mixture_of_other_formulas": [{"formula": "Tl5S3", "space_group": "P4/n", "share_of_atoms": 0.889, "formation_energy_eV_per_atom": -0.376, "structure_is_by_analogy": true}, {"formula": "Tl", "share_of_atoms": 0.111}], "energy_above_that_mixture_meV_per_atom": -84}, "measured": ["Measured on Tl2S (R-3): band gap 1.0 eV (approximate).", "Measured on Tl2S (R-3): band gap 1.2 eV.", "Measured on Tl2S (R-3): cohesive energy 2.52 eV per atom (heats of formation).", "Measured on Tl2S (R-3): density 8.39 g/cm³ (298 K).", "Measured on Tl2S (R-3): density 8 g/cm³ (specific gravity).", "Measured on Tl2S (R-3): formation enthalpy -22.7 kcal/mol (298 K).", "Measured on Tl2S (R-3): formation enthalpy -97.1 kJ/mol (298 K).", "Measured on Tl2S (anti-CdI2 type): formation enthalpy -97 kJ/mol.", "Measured on Tl2S (R3): volume 28.91 Å³/atom (diffraction).", "Measured on Tl2S (R3): volume 28.71 Å³/atom (diffraction)."], "notes_on_the_results": {"notes": ["DFT reaches this structure both by itself and after a learned potential has taken the relaxation's first steps. No distortion of lower symmetry was looked for, except any that an order of spins or orbitals brings, so the crystal may be unstable against one.", "The crystal's relaxation began in space group R3 with 27 atoms in the primitive cell, and ended within 0.03 Å of the higher symmetry of space group P31m.", "Through its 3 S, each Tl shares edges with 3 Tl, and corners with 9 Tl (Tl–S–Tl 71 to 168°).", "The strongest bonds, judged by their lengths, form layers, and the shortest contact between those is Tl–Tl at 3.62 Å.", "Another structure of this formula, one from the Materials Project in space group P3, is level with the crystal, and has nearly the same volume.", "No moments survive from a start with parallel spins.", "The band gap is indirect, from a point near k = (0.64, −0.32, 0.34) to M. The least direct gap lies at a point near k = (0.28, −0.14, 0.1). Here k is in the reciprocal axes of the conventional cell."]}, "run_times": {"relaxation_and_ground_state": ["The learned potential PET-MAD, first guess at the structure, which DFT may not use (27 atoms): 15 s on 4 vCPUs (AMD EPYC).", "Our DFT code, r²SCAN+rVV10 single point, 2 runs (27 atoms, 3×3×3 k-mesh, spin-polarised): 13 to 14 s each on 16 vCPUs (AMD EPYC).", "Our DFT code, r²SCAN+rVV10 single point, 2 runs (9 atoms): 9 s (36 k-points) and 15 s (4×4×4 k-mesh, spin-polarised) on 4 vCPUs (AMD EPYC).", "Our DFT code, r²SCAN+rVV10 relaxation, 4 runs: from 10 s (9 atoms, 150 k-points, 2 steps) to 30 s (27 atoms, 3×3×3 k-mesh, 8 steps) on 16 vCPUs (AMD EPYC), summing to 65 s.", "Our DFT code, r²SCAN+rVV10 relaxation (9 atoms, 4×4×4 k-mesh, 5 steps): 23 s on 4 vCPUs (AMD EPYC).", "Our DFT code, r²SCAN+rVV10 single point with band energies, 5 runs (9 atoms, 4×4×4 k-mesh): from 12 s (bands at 21 k-points) to 23 s (bands at 50 k-points) on 4 vCPUs (AMD EPYC), summing to 85 s.", "Our DFT code, r²SCAN+rVV10+SOC single point with band energies, 2 runs (9 atoms, 36 k-points): 7 s (bands at 11 k-points) and 9 s (with a search for the band edges over many further k-points) on 16 vCPUs (AMD EPYC).", "Together these used 39 vCPU-minutes."]}}